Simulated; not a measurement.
{"formula": "C10H4O4Pb", "space_group": "P-1", "property": "surface energy and band edges", "of": {"face": "(1 0 1)", "termination": "O, with O at 0.42 Å and C at 0.68 Å beneath it as cut"}, "method": {"name": "r²SCAN+rVV10 on a slab, with HSE06 for the band edges that are marked so", "program": "dft", "known_error": "In our tests on ten faces, ionisation energies were on average 0.4 eV off in HSE06 and 0.8 in r²SCAN, and up to 1.1 and 1.7 too low (MgO), and seven faces' affinities 0.3 and 0.4 eV off on average, and up to 0.9 and 1.2; the surface energy is untested."}, "notes": ["Layers, chains or molecules can stay where the learned potential left them, with forces under the limit, so the outer atoms' moves are unsure.", "The slab is bare and stoichiometric. A learned potential (PET-OMat) chose its cut and starting positions, from which r²SCAN+rVV10 relaxed it, with its middle held. A reconstruction may have been missed.", "The remaining notes are on the crystal's structure and ground state.", "The gap in r²SCAN+rVV10 is typically 20 to 30% too narrow, by our tests."], "caution": "Some of these results are doubtful; see the notes after them.", "structure": {"cell": {"a": 9.403, "b": 9.969, "c": 10.1, "alpha": 101.47, "beta": 91.79, "gamma": 108.52}, "sites": [["Pb", "2i", 0.0615, 0.4695, 0.1804], ["Pb", "2i", 0.2797, 0.901, 0.0485], ["H", "2i", 0.0004, 0.0392, 0.8233], ["H", "2i", 0.1717, 0.54, 0.5367], ["H", "2i", 0.1947, 0.2649, 0.5186], ["H", "2i", 0.2563, 0.8594, 0.5399], ["H", "2i", 0.2542, 0.3668, 0.9755], ["H", "2i", 0.442, 0.794, 0.2611], ["H", "2i", 0.518, 0.1403, 0.2693], ["H", "2i", 0.492, 0.3869, 0.293], ["C", "2i", 0.0202, 0.2775, 0.7245], ["C", "2i", 0.0632, 0.0453, 0.7354], ["C", "2i", 0.0856, 0.1615, 0.6724], ["C", "2i", 0.0875, 0.8083, 0.7493], ["C", "2i", 0.1222, 0.9358, 0.6857], ["C", "2i", 0.1745, 0.1724, 0.565], ["C", "2i", 0.2099, 0.9448, 0.5773], ["C", "2i", 0.241, 0.0662, 0.5194], ["C", "2i", 0.2539, 0.5545, 0.4652], ["C", "2i", 0.2996, 0.6139, 0.8866], ["C", "2i", 0.3369, 0.3815, 0.903], ["C", "2i", 0.3424, 0.0861, 0.4182], ["C", "2i", 0.3485, 0.5724, 0.386], ["C", "2i", 0.3657, 0.1512, 0.9351], ["C", "2i", 0.3723, 0.5016, 0.8447], ["C", "2i", 0.4071, 0.2776, 0.8689], ["C", "2i", 0.4339, 0.1116, 0.3372], ["C", "2i", 0.4548, 0.5885, 0.2883], ["C", "2i", 0.4784, 0.5184, 0.7509], ["C", "2i", 0.491, 0.7094, 0.2285], ["O", "2i", 0.0457, 0.3845, 0.6677], ["O", "2i", 0.0555, 0.731, 0.1746], ["O", "2i", 0.0696, 0.8266, 0.8754], ["O", "2i", 0.0701, 0.6853, 0.6758], ["O", "2i", 0.1778, 0.579, 0.9441], ["O", "2i", 0.2745, 0.1454, 0.0231], ["O", "2i", 0.3624, 0.7396, 0.8695], ["O", "2i", 0.4232, 0.0509, 0.8979]], "relaxed_in": "r²SCAN+rVV10", "starting_structure": "a measured one from the Crystallography Open Database", "slab": {"atoms": 228, "thickness_A": 18.8, "surface_cell": {"a": 9.97, "b": 14.01, "gamma": 86.0}}}, "values": {"surface_energy_J_per_m2": 0.22, "ionisation_energy_eV": 6.91, "electron_affinity_eV": 3.83, "ionisation_energy_hse06_eV": 7.32, "electron_affinity_hse06_eV": 3.5, "gap_at_face_eV": 3.08, "tensile_surface_stress_averaged_over_directions_N_per_m": 0.0, "outer_atoms_move_out_from_slab_middle_A": {"O": -0.96}}, "ground_state": {"method": "r²SCAN+rVV10", "program": "dft", "energy_above_hull_meV_per_atom": 287, "magnetic_order": "none"}, "notes_on_the_results": {"notes": ["Relaxing moves O atoms by up to 1.7 Å, so the values are of a face that has rearranged, and may no longer end as it was cut.", "The cut breaks 2.9 Pb–O (2.40 to 2.42 Å) bonds per nm², besides 1.4 Pb–C (3.24 Å) contacts, for the two new faces together.", "The values leave out spin–orbit coupling, which takes the crystal's gap from 3.08 to 3.05 eV, and can move both band edges.", "Another cut of this face gives 0.17 J/m²."]}, "run_times": {"this_property": ["The learned potential PET-OMat, first guess at the structure, which DFT may not use (76 atoms): 48 s on 4 vCPUs (AMD EPYC).", "The learned potential PET-OMat, screening and relaxations of candidate slabs, 6 runs: from 10 s (at most 128 atoms) to 25 min (at most 200 atoms, 11 faces) on 16 vCPUs, summing to 38 min.", "r²SCAN+rVV10 relaxation in a fixed cell, 8 runs (4 k-points, cell with vacuum): from 2.8 min (228 atoms, 8 steps) to 6.0 min (152 atoms, 20 steps) on 16 vCPUs (Intel Xeon), summing to 34 min.", "r²SCAN+rVV10 single point, 15 runs: from 13 s (152 atoms, 2 k-points, cell with vacuum) to 3.5 min (228 atoms, 9 k-points, cell with vacuum) on 16 vCPUs, summing to 19 min.", "r²SCAN+rVV10 single point with band energies, 6 runs: from 14 s (76 atoms, 8 k-points, bands at 1 k-point) to 4.0 min (228 atoms, 9 k-points, bands at 14 k-points, cell with vacuum) on 16 vCPUs, summing to 13 min.", "HSE06 single point with band energies (76 atoms, 8 k-points, bands at 1 k-point): 47 s on 32 vCPUs (Intel Xeon).", "HSE06 single point, 4 runs (152 atoms, cell with vacuum): from 2.7 min to 8.7 min (both of those: 4 k-points) on 16 vCPUs, summing to 20 min.", "Together these used 33 vCPU-hours.", "These runs were for 4 cuts of its faces together."]}}